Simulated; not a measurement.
{"formula": "Lu2Co17", "space_group": "P6_3/mmc", "property": "magnetic ground state among collinear orders", "method": {"name": "r²SCAN", "program": "dft", "known_error": "On metals of V to Ni other than oxides and halides in our tests, it told rightly whether a magnet has a net moment or is an antiferromagnet in 82 of 96, made strong magnets' net moments 14% too large on average, and gave moments to 13 of 22 that have no magnetic order. Its competing phases and elements may have used any of our builds. Put on one zero, their energies agreed within 0.13 meV per atom in nine of ten, but about one magnetic run in fifty ended in another state."}, "notes": ["The moments are spins alone, and a site's is that within a sphere whose radius is about 0.4 of its atom's shortest bond.", "A label such as Lu1 counts that element's sites, in the structure's order.", "Moments that are too large can reverse the polarisation's sign, as they do in iron.", "In our tests r²SCAN made most magnetic metals' net moments too large, a few by over half. A weak moment can be several times too large, and even a large one may not be real."], "caution": "Some of these results are doubtful; see the notes after them.", "values": {"magnetic_order": "ferromagnetic", "kind_of_order_is_decided_in_this_method": true, "net_moment_μB_per_formula_unit": 28.54, "magnetisation_T": 1.42, "site_moments_μB": {"Lu1": -0.23, "Lu2": -0.24, "Co1": 1.93, "Co2": 1.86, "Co3": 1.88, "Co4": 1.88}, "spin_polarisation_at_fermi_level_percent": -65, "list_of_orders": [{"order": "parallel spins", "energy_meV_per_magnetic_atom": 0}, {"order": "spins opposed in none of the Co1–Co1 pairs at 2.28 Å, none of the Co4–Co4 pairs at 2.37 Å, none of the Co2–Co3 pairs at 2.37 Å, none of the Co2–Co4 pairs at 2.38 Å, all of the Co1–Co2 pairs at 2.52 Å and none of the Co3–Co3 pairs at 4.06 Å", "energy_meV_per_magnetic_atom": 91}, {"order": "spins opposed in all of the Co1–Co1 pairs at 2.28 Å, none of the Co4–Co4 pairs at 2.37 Å, half of the Co2–Co3 pairs at 2.37 Å, none of the Co2–Co4 pairs at 2.38 Å, none of the Co1–Co2 pairs at 2.52 Å and none of the Co3–Co3 pairs at 4.06 Å", "energy_meV_per_magnetic_atom": 217}]}, "measured": ["Measured: saturation magnetisation 1.27 T (298 K).", "Measured: saturation magnetisation 1.32 T (Th2Ni17 type, 4.2 K).", "Measured: saturation moment per atom 1.44 μB (Th2Ni17 type, 4.2 K).", "Measured: saturation moment per atom 1.44 μB.", "Measured: saturation moment per atom 1.42 μB (spontaneous moment per formula unit)."], "structure": {"cell": {"a": 8.197, "c": 8.032}, "sites": [["Lu", "2b", 0, 0, 0.25], ["Lu", "2c", "1/3", "2/3", 0.25], ["Co", "4f", "1/3", "2/3", 0.6081], ["Co", "6g", 0.5, 0, 0], ["Co", "12j", 0.3704, 0.0406, 0.25], ["Co", "12k", 0.1655, 0.331, 0.0178]], "relaxed_in": "r²SCAN", "starting_structure": "a calculated one from the Materials Project"}, "ground_state": {"method": "r²SCAN", "program": "dft", "energy_above_hull_meV_per_atom": 0}, "notes_on_the_results": {"notes": ["By their coarse meshes of k-points, the list's energies can be several meV off.", "The polarisation is averaged over about 0.1 eV, and is negative since it favours the minority spin.", "This is the lowest state found from 15 collinear starts. The list's distances and energies, per Co, are from rougher runs with fewer k-points, on the structure relaxed from parallel spins. The list leaves out further states, from +227 up."]}}